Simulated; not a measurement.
{"formula": "Sr4Ti3O10", "space_group": "I4/mmm", "property": "Bader charges", "method": {"name": "r²SCAN, with Bader's analysis of the density", "program": "our DFT code", "known_error": "In our tests on over 100 crystals, our DFT code's and VASP's mean charges of an element differed by 0.01 e in the median, and by about 0.3 e at most, in perchlorates, where our DFT code's match a calculation with all the electrons."}, "notes": ["Sites are numbered by element in the order of the structure's list, and are given only where an element's atoms differ by 0.05 e or more.", "A Bader charge is not an oxidation state: in a salt it's usually smaller, and in an alloy it also counts how the atoms share the space.", "Our own script averages the atoms' charges, and gives any maximum of the density on a bond between two like atoms of a non-metal or metalloid to those atoms.", "The remaining notes are on the crystal's structure and ground state.", "The gap in r²SCAN is typically 20 to 30% too narrow, by our tests."], "structure": {"cell": {"a": 3.905, "c": 28.146}, "sites": [["Sr", "4e", 0, 0, 0.2976], ["Sr", "4e", 0, 0, 0.4315], ["Ti", "2a", 0, 0, 0], ["Ti", "4e", 0, 0, 0.1401], ["O", "4c", 0, 0.5, 0], ["O", "4e", 0, 0, 0.0694], ["O", "4e", 0, 0, 0.2093], ["O", "8g", 0, 0.5, 0.1389]], "relaxed_in": "r²SCAN", "starting_structure": "a calculated one from the Materials Project"}, "values": {"mean_charges_e": {"Sr": 1.61, "Ti": 2.33, "O": -1.34}, "charges_of_unlike_sites_e": {"O1": -1.33, "O2": -1.33, "O3": -1.4, "O4": -1.33}, "mean_basin_volumes_Å3": {"Sr": 15.9, "Ti": 6.7, "O": 13.1}}, "ground_state": {"method": "r²SCAN", "program": "our DFT code", "energy_above_hull_meV_per_atom": 0, "magnetic_order": "none"}, "run_times": {"this_property": ["Our DFT code, r²SCAN single point with Bader charges (17 atoms, 200 k-points): 12 s on 4 vCPUs (AMD EPYC)."]}}